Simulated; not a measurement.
{"film": "amorphous In–Zn oxide (In:Zn = 2:1)", "defect": "one added H", "method": "Plane-wave PAW DFT in VASP 6.6.1, with the potentials In_d, Ga_d_GW, Zn, O and H, at 450 eV, in a periodic amorphous cell of about 72 metal atoms, made self-consistent at the one k-point (¼, ¼, ¼). Each run begins with a rough one in PBEsol, which in a charged cell gives a BRMIX warning, as it starts from neutral atoms. Every run is a single point at a structure that r²SCAN relaxed in our DFT code, in a cell that a learned potential had quenched. A defect's structure is a minimum from a search about one site. It needn't be the lowest there, nor its charge the stable one. The cell has one defect for about 100 O, and a uniform background cancels any charge. Its O are matched to the perfect film's by the least movement, which also names any vacant site, and a distance from the defect is from the nearest of that site and its H. The O K edge is the absorption of X-rays by one O's 1s electron, in the dipole approximation, as the mean of three polarisations. The cell is made self-consistent, without spin, with a whole 1s electron or half of one taken from that O and from the cell, in the meta-GGA r²SCAN or LAK. With that density held, the empty levels are found at four special k-points. A line's energy is its level, plus the cost in total energy of the whole hole in the same functional, plus one constant for each method, which puts crystalline ZnO's highest peak at 537.6 eV, the median of seven published spectra, which span 1.1 eV. Lines are Gaussians, 1 eV wide at half height, and there are no vibrations or excitations of a second electron. Everything is for 528 to 548 eV. The edge is where the cross-section first reaches 0.25 Mb, the mean energy is weighted by it, and a peak is a maximum that stands out by 3% of the highest. An initial-state shift is the depth of r²SCAN's 1s level with no hole, less the mean in the perfect cell. For that, the levels of the half of the atoms that lie furthest from the defect are aligned with the perfect cell's. The O is the hydroxyl's, or at a vacancy the one within 4 Å whose level the vacancy changes most, up or down. It's compared with the O at the same site of the perfect film. A film's spectrum would be the mean over all its O. The initial-state shifts aren't corrected for the charged defect's periodic images or background. In, Ga and Zn count as bonded to O within 2.65, 2.35 and 2.5 Å, and to H within 2.45, 2.2 and 2.25, and H to O within 1.3.", "film's_making": "The film is modelled by 8 cubic, periodic and stoichiometric cells of 168 atoms, with no surface and no hydrogen of their own. A learned potential cooled each from a melt, at 30 K/ps from 1,900 to 700 K, at no pressure. Most compositions were cooled more slowly, but those like this one then tend to crystallise. r²SCAN relaxed the cells to zero pressure, though a cube keeps a shear stress of about 1 GPa, and aged them: it put a vacancy (neutral, and +2) or a proton at each O, or a hydride beside each metal atom, relaxed, undid that and relaxed again, and kept any form that was over 0.04 eV lower with no O–O or metal–metal bond. A wider search can still find lower ones. A sputtered or ALD film isn't made so, and its structure may differ.", "known_errors": "At three sites in r²SCAN with a whole hole, a 3×3×3 mesh in place of the four k-points changed the cross-section by 1% on average, and moved the edge and peaks by at most 0.1 eV, though a faint peak can come or go. No larger cell was tried, and no second code has repeated a spectrum.", "lab_check": "Six measured peaks of crystalline β-Ga₂O₃, In₂O₃ and Mg(OH)₂ were compared with our nearest ones. On the scale that we had fixed beforehand, from the highest peaks of ZnO and MgO, r²SCAN's with a whole hole were 1.0 eV off on average, or 30% of the peaks' spacing, which misses our bar of 15%. That matched different peaks of MgO, so after seeing the spectra we set the scale here on ZnO alone. On it the miss is 0.5 eV (15%) with a whole hole in either functional, which is no fresh test. Half a hole does as well on the oxides, but gives no separate first peak in the hydroxide. The heights weren't checked, and we found no measured spectrum of a film like these or of a defect.", "series": "O K edges: added H atoms in amorphous In–Zn oxide (In:Zn = 2:1)", "cell": {"name": "cell 4, site 82", "atoms_with_no_defect": "In48 Zn24 O96", "side_Å": 13.02, "film's_density_g/cm³": 6.48}, "charge": "+1", "hydrogen_is": "a hydroxyl", "atoms_within_4_Å_of_the_defect_or_described_below,_by_their_numbers_in_this_cell,_xyz_in_Å": "H 168: 0.00 0.00 0.00; O 74: 0.98 0.12 -0.21; O 130: -1.58 -0.24 0.20; In 41: -1.07 -2.32 0.33; In 31: 1.53 2.21 0.15; O 82: -0.60 2.65 0.26; In 28: 1.47 -0.02 -2.40; O 83: -0.70 0.04 -2.76; In 18: -2.27 0.87 -1.52; O 129: 1.16 -2.74 -0.11; In 0: 2.76 -1.10 0.33; In 12: -2.16 1.49 1.49; O 162: -0.90 0.58 2.98; O 147: 2.24 -1.21 2.40; O 87: -0.24 -2.78 2.16; O 121: 2.42 1.83 -1.81; O 105: -1.84 -2.63 -1.53; O 99: 1.54 2.31 2.32; In 34: 0.26 -1.24 3.45; O 114: 3.55 0.96 0.63; O 75: 3.32 -0.85 -1.67; Zn 52: 2.46 0.66 2.94; O 149: 1.05 -2.21 -3.05", "O": "atom 74", "is": "a hydroxyl's O", "neighbours_(and_how_many_O_each_metal_has)": "In at 2.19 Å (6 O), In at 2.22 Å (6 O), In at 2.25 Å (6 O); H at 1.012 Å", "from_the_defect_Å": 1.01, "in_the_perfect_film": "In at 2.17 Å (5 O), In at 2.18 Å (6 O), In at 2.20 Å (6 O), In at 2.26 Å (6 O)", "moved_from_there_Å": 0.23, "initial-state_shift_in_r²SCAN_eV": 0.59, "of_which_the_change_from_the_perfect_film_eV": 0.61, "absorption_in_the_perfect_film": {"cross-section_in_Mb_at_every_0.5_eV_from_528_eV": {"r²SCAN, whole hole": "0.00 0.00 0.00 0.00 0.01 0.03 0.09 0.22 0.38 0.62 0.91 1.04 0.99 0.86 0.72 0.58 0.56 0.60 0.68 0.75 0.77 0.77 0.77 0.74 0.65 0.51 0.42 0.39 0.38 0.38 0.36 0.29 0.26 0.28 0.30 0.32 0.33 0.35 0.34 0.32 0.29", "r²SCAN, half a hole": "0.00 0.00 0.00 0.01 0.03 0.08 0.17 0.26 0.40 0.64 0.90 1.05 1.05 0.98 0.81 0.69 0.67 0.73 0.82 0.87 0.87 0.90 0.97 0.98 0.85 0.67 0.57 0.51 0.50 0.49 0.41 0.34 0.33 0.35 0.36 0.37 0.39 0.40 0.38 0.34 0.32", "LAK, whole hole": "0.00 0.00 0.00 0.00 0.01 0.03 0.10 0.22 0.37 0.61 0.88 0.99 0.97 0.87 0.74 0.60 0.56 0.57 0.63 0.70 0.72 0.73 0.73 0.71 0.64 0.51 0.42 0.38 0.37 0.38 0.36 0.30 0.26 0.27 0.30 0.31 0.33 0.35 0.34 0.31 0.28"}, "peaks_in_eV_(and_Mb)": {"r²SCAN, whole hole": "533.6 (1.04), 538.8 (0.77), 546.6 (0.35)", "r²SCAN, half a hole": "533.7 (1.06), 539.3 (0.99), 546.4 (0.40)", "LAK, whole hole": "533.7 (1.00), 538.8 (0.73), 546.6 (0.35)"}, "edge_eV": {"r²SCAN, whole hole": 531.61, "r²SCAN, half a hole": 531.44, "LAK, whole hole": 531.61}, "mean_energy_eV": {"r²SCAN, whole hole": 538.24, "r²SCAN, half a hole": 538.37, "LAK, whole hole": 538.25}}, "absorption_with_the_defect": {"cross-section_in_Mb_at_every_0.5_eV_from_528_eV": {"r²SCAN, whole hole": "0.00 0.00 0.00 0.00 0.00 0.00 0.00 0.01 0.03 0.10 0.20 0.32 0.51 0.69 0.73 0.71 0.66 0.58 0.56 0.64 0.83 1.12 1.26 1.20 1.16 1.08 1.00 0.94 0.82 0.65 0.51 0.44 0.39 0.34 0.30 0.27 0.28 0.27 0.26 0.28 0.28", "r²SCAN, half a hole": "0.00 0.00 0.00 0.00 0.00 0.00 0.01 0.03 0.08 0.15 0.21 0.33 0.50 0.64 0.75 0.76 0.65 0.54 0.47 0.49 0.63 0.82 0.93 0.94 1.01 1.12 1.22 1.41 1.52 1.30 0.97 0.72 0.55 0.46 0.40 0.38 0.36 0.34 0.35 0.35 0.32", "LAK, whole hole": "0.00 0.00 0.00 0.00 0.00 0.00 0.00 0.01 0.03 0.08 0.18 0.29 0.45 0.65 0.74 0.75 0.72 0.61 0.56 0.64 0.82 1.09 1.24 1.17 1.10 1.01 0.93 0.90 0.82 0.69 0.54 0.45 0.40 0.36 0.31 0.27 0.27 0.26 0.26 0.27 0.28"}, "peaks_in_eV_(and_Mb)": {"r²SCAN, whole hole": "534.9 (0.73), 539.0 (1.26)", "r²SCAN, half a hole": "535.3 (0.77), 541.9 (1.52)", "LAK, whole hole": "535.4 (0.75), 539.0 (1.24)"}, "edge_eV": {"r²SCAN, whole hole": 533.21, "r²SCAN, half a hole": 533.19, "LAK, whole hole": 533.34}, "mean_energy_eV": {"r²SCAN, whole hole": 539.61, "r²SCAN, half a hole": 540.19, "LAK, whole hole": 539.64}}, "change_from_the_perfect_film_eV": {"edge": {"r²SCAN, whole hole": 1.6, "r²SCAN, half a hole": 1.75, "LAK, whole hole": 1.73}, "mean energy": {"r²SCAN, whole hole": 1.37, "r²SCAN, half a hole": 1.83, "LAK, whole hole": 1.4}}, "run_times": ["r²SCAN ground state, with core levels and field gradients, in VASP, 2 runs (168 to 169 atoms): 417 to 707 s each on 16 vCPUs (AMD EPYC).", "r²SCAN single point with a core hole, and its absorption at that density, in VASP, 2 runs (168 to 169 atoms): 1,838 to 2,003 s each on 16 vCPUs (AMD EPYC, Intel Xeon).", "r²SCAN single point with half a core hole, and its absorption at that density, in VASP, 2 runs (168 to 169 atoms): 2,141 to 2,189 s each on 16 vCPUs (AMD EPYC, Intel Xeon).", "LAK single point with a core hole, and its absorption at that density, in VASP, 2 runs (168 to 169 atoms): 2,465 to 2,979 s each on 16 vCPUs (AMD EPYC, Intel Xeon).", "LAK ground state, with core levels and field gradients, in VASP, 2 runs (168 to 169 atoms): 772 to 789 s each on 16 vCPUs (AMD EPYC, Intel Xeon)."]}